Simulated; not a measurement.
{"formula": "Ba4SrAu2O8", "space_group": "I4/mmm", "property": "phonon spectrum", "method": {"name": "harmonic phonons by finite displacements in r²SCAN", "program": "Our DFT code for the forces and phonopy 4.13 for the interpolation, with our own scripts for the force constants and sums", "known_error": "In our tests of r²SCAN, 11 of 136 crystals with a measured structure had an imaginary mode, and in 7 crystals whose lowest mode was at 20i to 73i cm⁻¹, VASP's lay within 9 cm⁻¹ of it."}, "notes": ["The force constants are from frozen waves at 4 distinct wavevectors, on a superlattice that is at least 13 Å across.", "The LO–TO splitting is from Born charges and ε∞ found by perturbation theory in our DFT code with r²SCAN.", "The optical frequencies at Γ are without the shift of the longitudinal modes.", "The zone's boundary is listed only where a wave doubles the cell.", "The dispersion's lines are in the reciprocal axes of the conventional cell, and run from Γ up to the wave that doubles the primitive cell. A point with * is interpolated, which is least sure for the lowest branches, and can make a real mode imaginary. At ζ = 0 the longitudinal modes have their shift for that direction.", "A negative frequency is an imaginary one.", "Wavevectors q are in the reciprocal axes of the conventional cell. After ≡ comes the shortest equivalent one.", "The values leave out spin–orbit coupling.", "The remaining notes are on the crystal's structure and ground state.", "In our tests on compounds of Rh, Ir, Pd, Pt or Au with oxygen or a halogen, the gap in r²SCAN was typically 30 to 50% narrower than HSE06's, which may itself be too wide."], "caution": "Some of these results are doubtful; see the notes after them.", "values": {"has_imaginary_modes": true, "most_imaginary_frequency_cm-1": -38, "most_imaginary_at": "q = (1/2, 1/2, 0)", "highest_frequency_cm-1": 572, "optical_frequencies_at_gamma_cm-1": [48, 61, 61, 66, 71, 77, 90, 100, 100, 102, 119, 126, 129, 129, 141, 141, 143, 143, 224, 224, 244, 247, 271, 273, 316, 316, 318, 320, 322, 322, 334, 334, 335, 430, 468, 468, 472, 475, 475, 501, 507, 549], "highest_longitudinal_frequency_at_gamma_cm-1": 563, "frequencies_at_zone_boundary_cm-1": {"q = (1/2, 1/2, 0)": [-38, 29, 33, 45, 56, 61, 72, 88, 93, 95, 98, 111, 111, 115, 124, 130, 134, 141, 147, 149, 152, 200, 213, 246, 248, 262, 278, 281, 320, 321, 327, 329, 329, 338, 362, 391, 414, 434, 444, 485, 486, 506, 517, 536, 572], "q = (1/2, 0, 1/2)": [-30, 31, 63, 66, 66, 71, 71, 94, 100, 104, 107, 109, 111, 111, 121, 127, 128, 135, 137, 137, 151, 224, 230, 242, 250, 276, 279, 284, 295, 323, 325, 326, 331, 366, 368, 373, 376, 467, 475, 477, 480, 506, 512, 526, 541], "q = (0, 0, 1) ≡ (1, 0, 0)": [28, 50, 50, 52, 52, 81, 82, 88, 89, 89, 93, 93, 106, 116, 116, 137, 139, 139, 142, 151, 179, 191, 191, 216, 252, 265, 265, 276, 289, 301, 321, 331, 347, 347, 379, 379, 407, 467, 474, 474, 498, 498, 523, 526, 526]}, "dispersion_cm-1": {"(ζ, 0, 0)": {"ζ = 0": [0, 0, 0, 48, 61, 66, 71, 77, 78, 90, 100, 100, 102, 119, 126, 129, 137, 141, 141, 143, 177, 224, 224, 244, 247, 271, 273, 316, 316, 318, 320, 322, 332, 334, 335, 355, 430, 468, 468, 472, 475, 501, 507, 549, 563], "ζ = 1/2*": [-21, 32, 37, 62, 62, 64, 82, 83, 88, 92, 96, 101, 109, 110, 119, 122, 134, 138, 145, 155, 169, 205, 206, 243, 248, 263, 281, 287, 300, 318, 322, 324, 332, 340, 373, 380, 407, 455, 471, 472, 485, 496, 521, 537, 557], "ζ = 7/12*": [-24, 33, 42, 60, 66, 69, 83, 84, 90, 93, 94, 100, 109, 111, 116, 122, 134, 137, 146, 160, 166, 201, 203, 236, 249, 267, 281, 283, 291, 314, 323, 324, 336, 342, 377, 388, 400, 454, 471, 475, 488, 494, 523, 534, 552], "ζ = 1": [28, 50, 50, 52, 52, 81, 82, 88, 89, 89, 93, 93, 106, 116, 116, 137, 139, 139, 142, 151, 179, 191, 191, 216, 252, 265, 265, 276, 289, 301, 321, 331, 347, 347, 379, 379, 407, 467, 474, 474, 498, 498, 523, 526, 526]}, "(ζ, ζ, 0)": {"ζ = 0": [0, 0, 0, 48, 61, 66, 71, 77, 78, 90, 100, 100, 102, 119, 126, 129, 137, 141, 141, 143, 177, 224, 224, 244, 247, 271, 273, 316, 316, 318, 320, 322, 332, 334, 335, 355, 430, 468, 468, 472, 475, 501, 507, 549, 563], "ζ = 1/4*": [10, 14, 30, 49, 59, 65, 70, 80, 87, 90, 98, 106, 107, 112, 120, 131, 139, 141, 144, 145, 167, 210, 218, 246, 256, 258, 276, 293, 319, 320, 322, 329, 331, 334, 352, 371, 424, 450, 455, 476, 484, 504, 514, 542, 568], "ζ = 1/2": [-38, 29, 33, 45, 56, 61, 72, 88, 93, 95, 98, 111, 111, 115, 124, 130, 134, 141, 147, 149, 152, 200, 213, 246, 248, 262, 278, 281, 320, 321, 327, 329, 329, 338, 362, 391, 414, 434, 444, 485, 486, 506, 517, 536, 572]}, "(0, 0, ζ)": {"ζ = 0": [0, 0, 0, 59, 61, 61, 66, 71, 77, 90, 100, 100, 119, 126, 129, 129, 131, 141, 141, 143, 143, 224, 224, 244, 247, 273, 316, 316, 318, 320, 322, 322, 334, 334, 335, 400, 430, 468, 468, 472, 475, 475, 502, 507, 549], "ζ = 1/2*": [35, 39, 39, 64, 64, 76, 83, 86, 91, 100, 100, 111, 115, 115, 119, 119, 133, 135, 137, 137, 149, 229, 229, 233, 267, 270, 287, 287, 295, 315, 323, 331, 331, 350, 350, 378, 406, 472, 477, 477, 484, 484, 506, 522, 538], "ζ = 1": [28, 50, 50, 52, 52, 81, 82, 88, 89, 89, 93, 93, 106, 116, 116, 137, 139, 139, 142, 151, 179, 191, 191, 216, 252, 265, 265, 276, 289, 301, 321, 331, 347, 347, 379, 379, 407, 467, 474, 474, 498, 498, 523, 526, 526]}}, "density_of_states": {"bin_width_cm-1": 40, "percent_of_modes": [3, 10, 17, 14, 1, 5, 7, 7, 10, 5, 1, 6, 7, 5, 0], "percent_imaginary": 1.7}, "mean_frequency_cm-1": null, "zero_point_energy_meV_per_atom": null, "vibrational_entropy_J_per_K_mol_atoms": null, "isochoric_heat_capacity_J_per_K_mol_atoms": null}, "structure": {"cell": {"a": 8.555, "c": 6.987}, "sites": [["Ba", "8h", 0.2773, 0.2773, 0], ["Sr", "2a", 0, 0, 0], ["Au", "4d", 0, 0.5, 0.25], ["O", "16n", 0, 0.2614, 0.231]], "relaxed_in": "r²SCAN", "starting_structure": "a calculated one, made by putting other elements into a structure from the Materials Project or the Crystallography Open Database and relaxing it with the learned potential PET-OMat"}, "ground_state": {"method": "r²SCAN", "program": "our DFT code", "energy_above_hull_meV_per_atom": 37, "magnetic_order": "none"}, "notes_on_the_results": {"notes": ["There are imaginary modes at 2 of the 4 wavevectors that were calculated. The lowest calculated mode is 38i cm⁻¹ at q = (1/2, 1/2, 0). It has 88% of its kinetic energy on Sr, and moves the atoms mostly along c. Sr moves furthest. So the crystal would distort at 0 K, unless zero-point motion prevents it. Heat can make such a structure stable, which harmonic phonons can't show.", "The sums over the modes don't count as values, since they need every mode to be real. With every imaginary mode, which is 1.7% of all, taken as a real one of the same size, the sums over the zone give a mean frequency of 242 cm⁻¹, a zero-point energy of 45.0 meV per atom, and at 298 K an entropy of 29.7 and a heat capacity of 21.6 J/(K·mol of atoms). The lowest gap in the spectrum runs from 179 to 191 cm⁻¹."]}, "run_times": {"this_property": ["Our DFT code, r²SCAN single point (15 atoms, 128 k-points): 16 s on 4 vCPUs (AMD EPYC).", "Our DFT code, r²SCAN single point, 35 runs: from 12 s (15 atoms, 128 k-points) to 42 s (30 atoms, 64 k-points) on 16 vCPUs (AMD EPYC), summing to 16 min.", "Our DFT code, r²SCAN DFPT permittivity and Born charges with their ground state (15 atoms, 4×4×4 k-mesh, further k-points of its own for the field's response): 31 s on 16 vCPUs (AMD EPYC).", "phonopy, phonon spectrum and thermal properties from given force constants (15 atoms): 5 s on 4 vCPUs (AMD EPYC).", "phonopy, phonon density of states from given force constants (15 atoms): 3 s on 4 vCPUs (AMD EPYC).", "phonopy, phonon dispersion from given force constants (15 atoms): 1 s on 4 vCPUs (AMD EPYC).", "Together these used 4.5 vCPU-hours."]}}